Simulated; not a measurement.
{"formula": "FeZr6Br14", "space_group": "Cmce", "property": "Mössbauer parameters", "of": {"nucleus": "57Fe"}, "method": {"name": "r²SCAN+rVV10", "program": "dft", "known_error": "In our tests its isomer shifts missed 37 measured ones by 0.07 mm/s on average, and its splittings were typically a quarter off, but far more in FeSi, FeP and FeSe and where d orbitals are nearly degenerate."}, "notes": ["The parameters are for atoms at rest. Velocities are for the γ ray of 14.41 keV. The splitting has the sign of eQVzz, for the excited level's tabulated quadrupole moment Q of +160 mb (Stone, IAEA, INDC(NDS)-0833, 2021).", "The isomer shift is against α-iron, at room temperature, from the density at the nucleus by a straight line that is fitted to the measured shifts of 37 sites.", "The remaining notes are on the crystal's structure and ground state.", "The gap of a halide in r²SCAN+rVV10 is typically 25 to 35% too narrow, by our tests."], "structure": {"cell": {"a": 14.995, "b": 13.415, "c": 12.249}, "sites": [["Fe", "4a", 0, 0, 0], ["Zr", "8f", 0, 0.1497, 0.1089], ["Zr", "16g", 0.1175, 0.0707, 0.883], ["Br", "8d", 0.2543, 0, 0], ["Br", "8e", 0.25, 0.3434, 0.25], ["Br", "8f", 0, 0.1556, 0.7353], ["Br", "16g", 0.125, 0.0889, 0.2507], ["Br", "16g", 0.1249, 0.2456, 0.9916]], "relaxed_in": "r²SCAN+rVV10", "starting_structure": "a calculated one from the Materials Cloud three-dimensional crystals database, as copied in the data set Massive Atomic Diversity"}, "values": {"sites": {"Fe": {"isomer_shift_mm_per_s": -0.99, "quadrupole_splitting_mm_per_s": -0.08, "Vzz_1e21_V_per_m2": -0.44, "asymmetry": 0.56, "Vzz_axis": "at 86° to its shortest bond (to Zr)"}}}, "ground_state": {"method": "r²SCAN+rVV10", "program": "dft", "energy_above_hull_meV_per_atom": 0, "magnetic_order": "none"}, "notes_on_the_results": {"notes": ["By Löwdin's projections, Fe's d orbitals hold 6.84 electrons, and dxy + dx²−y² − (dxz + dyz)/2 − dz² is −0.02, with z along the axis of Vzz. These counts move charge from anions to cations, so they compare only between sites with like neighbours, and to about 0.03 electron. A positive imbalance makes Vzz more positive, but uneven p orbitals, which aren't counted, often outweigh it."]}, "run_times": {"this_property": ["r²SCAN+rVV10 single point with electric field gradients (42 atoms, 32 k-points): 41 s on 16 vCPUs (AMD EPYC).", "r²SCAN+rVV10 single point (42 atoms, 32 k-points): 61 s on 16 vCPUs (AMD EPYC).", "Together these used 27 vCPU-minutes."]}}